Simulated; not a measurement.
{"formula": "NbV2Al", "space_group": "Fm-3m", "property": "effective masses", "method": {"name": "r²SCAN without spin–orbit coupling or phonons, as the bare bands' conductivity masses, averaged over each edge's carriers at 300 K", "program": "The DFT code and BoltzTraP2 26.3.1", "known_error": "We have no test on magnets, whose masses depend strongly on the functional."}, "notes": ["The distance to the next band is the least at one k-point, among the states within 0.1 eV of the edge.", "The moments are held in their order, which a real crystal may have lost at 300 K. Another order, even of nearly the same energy, can halve or double a heavy mass.", "Coordinates of k are in the reciprocal axes of the conventional cell.", "The remaining notes are on the crystal's structure and ground state.", "In an intermetallic compound, boride, carbide or silicide of a transition metal, the gap in r²SCAN can be too wide as well as too narrow.", "r²SCAN can choose the wrong magnetic order, or give one to a crystal that really has none."], "caution": "Some of these results are doubtful; see the notes after them.", "structure": {"cell": {"a": 6.282}, "sites": [["Nb", "4a", 0, 0, 0], ["V", "8c", 0.25, 0.25, 0.25], ["Al", "4b", 0.5, 0.5, 0.5]], "relaxed_in": "r²SCAN", "starting_structure": "a calculated one from the Alexandria database"}, "values": {"electron_mass_mₑ": 0.5, "electron_density_of_states_mass_mₑ": 2.7, "effective_density_of_conduction_states_at_300_K_per_cm3": 1.1e+20, "conduction_bottom_at": "near k = (0.57, 0.57, 0)", "distance_to_the_next_conduction_band_of_its_spin_eV": 0.72, "hole_mass_mₑ": 1.2, "hole_density_of_states_mass_mₑ": 11, "effective_density_of_valence_states_at_300_K_per_cm3": 8.9e+20, "valence_top_at": "near k = (0.57, 0.57, 0)", "distance_to_the_next_valence_band_of_its_spin_eV": 0.0}, "ground_state": {"method": "r²SCAN", "program": "dft", "energy_above_hull_meV_per_atom": 0, "magnetic_order": "antiferromagnetic"}, "notes_on_the_results": {"notes": ["HSE06 puts the valence top at L, so the holes' masses may differ from these.", "The gap of these bands, 0.75 eV, is well under HSE06's, 1.26, but HSE06 can overstate the gaps of such compounds, so either may be the nearer."]}, "run_times": {"this_property": ["r²SCAN single point with band energies, 6 runs (4 atoms, 9×9×9 k-mesh, spin-polarised): from 9 s (bands at 45 k-points) to 25 s (bands at 320 k-points) on 4 vCPUs (AMD EPYC), summing to 93 s.", "BoltzTraP2, band interpolation and Boltzmann transport (4 atoms, 10 bands, 721 irreducible k-points): 47 s on 4 vCPUs (AMD EPYC).", "Together these used 9.3 vCPU-minutes."]}}